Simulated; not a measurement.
{"material": "amorphous BaO on monolayer WS₂", "family": "amorphous insulators on monolayer channels", "design": {"channel": "WS2", "host": "Ba", "guest": null, "share": 0.4, "nitrogen": 0}, "what": "band alignment of amorphous BaO and monolayer WS₂, as the mean of 7 stacks", "method": "A stack is periodic, with one perfect trigonal prismatic sheet of 12 formula units between the two faces of a film of the insulator. The film was melted and quenched alone by the learned potential PET-MAD, with every mass set to 25 u, and four hydrogens on each face, which extra anions balance (two H₂O in an oxide). Restraints kept it within 21 Å, the anions apart, and each hydrogen on an anion near its face. That potential, with D3's dispersion, laid the sheet on the film and set the stack's height. Then r²SCAN+rVV10 relaxed its atoms for up to about eight steps at Γ, and r²SCAN at one other k-point lined up the sheet and the film's middle by the potentials at their atoms. The insulator's edges are medians over 4 cells of the glass alone, which PET-MAD quenched and r²SCAN relaxed. They are from PBE0 with 1/ε∞ of exact exchange, in one snapshot of PET-MAD's zero-point and 300 K vibrations. The sheet is cut from the 2H crystal, as r²SCAN+rVV10 relaxes that. Its edges are the free sheet's in HSE06, each moved as spin–orbit coupling moves r²SCAN's. The code is our DFT code, but for the crystal, the spin–orbit shifts and the glass's ε∞, which are VASP's. VASP is version 6.6.1, in our patched build r9 for the channel, and our patched build r10 for the permittivity. Stacks and cells of the glass are tested by their structures, with limits of our own, and those that fail are left out of the means. A stack fails if its film flew apart in the melt, if its film is polarised, if it holds a molecule of N₂, or if it partly crystallised. A cell of the glass fails for either of the last two reasons, and also counts as partly crystallised if neighbouring cations' bond-order vectors q₆ overlap by over 0.5 on average. One with a bond between two anions is also run in r²SCAN on 2×2×2 k-points, and fails unless it has a gap of at least 0.5 eV there. Any that fail several tests are counted under only one. The method's own check against measurements was made without these tests. A film counts as polarised if its ions' formal charges, such as −2 for O, add up to a dipole of over 15 e Å, or if its potential varies by over 1 eV with depth. That potential is r²SCAN's at the atoms, less the bulk glass's, averaged over each of six layers 3 Å deep, and without the part that the two surfaces share in the median of this design's films. PET-MAD gives forces in two ways, as the gradient of its energy and by a quicker direct prediction, which needn't agree with it. The glass alone was quenched with the gradient. The stacks, and the glasses in the method's own check against measurements, were quenched with the direct forces. The optical permittivity is from r²SCAN in VASP.", "check_against_measurements": {"summary": "This method failed its check, against 20 barriers for holes by photoemission on MoS₂ and WS₂ of one or more layers. A change of insulator was 1.31 eV off (root mean square), where 0.5 was allowed and predicting no change gives 1.28. The values were 1.0 eV off, and the worst, one each of TiO₂ and ZnO, 2.5 eV. Three changes of channel on silica were 0.95 eV off, against 0.57. Six conduction edges by internal photoemission were from 0.4 eV too low to 1.4 eV too high. These figures are from before hydrogen was tethered to the anions in the melt. The channel's gap, which the barrier for electrons subtracts, is unchecked, as are the density, the permittivity and the bonds.", "properties": {}}, "caveats": ["A stack has a gap if r²SCAN gives it over 0.3 eV at its one k-point. The others are averaged in, and the mean is unsound if they are the majority.", "By our own rule, a cell is partly crystallised if its cations' strongest Bragg peak is over half a perfect crystal's. Glassy ones have 0.15 to 0.4 of it, and some lie between.", "The hybrid's gaps of these glasses can miss those of real films by about 2 eV either way. Silica's is 9.9 eV against a measured 8.9 (Afanas'ev and Stesmans, 2000).", "The quick quench leaves defects in some films, such as molecules of water, or silicon with under four anions."], "caution": "Some of these results are doubtful; see the notes after them.", "percent_of_stacks_with_a_gap": 0.0, "channel_gap_ev": 2.09, "values": {"electron_barrier_ev": null, "hole_barrier_ev": null, "insulator_gap_ev": 3.97, "density_g_cm3": 5.281, "optical_permittivity": 3.736}, "standard_errors_of_sampling": {"electron_barrier_ev": 0.16, "hole_barrier_ev": 0.033, "insulator_gap_ev": 0.14, "density_g_cm3": 0.078, "optical_permittivity": 0.028}, "standard_deviation_between_stacks_ev": 0.055, "with_the_glass_edges_from": {"r2scan": {"electron_barrier_ev": null, "hole_barrier_ev": null}, "hse06": {"electron_barrier_ev": null, "hole_barrier_ev": null}, "dielectric_dependent_pbe0_at_rest": {"electron_barrier_ev": null, "hole_barrier_ev": null}}, "tests_of_the_structures": {"stacks": {"calculated": 14, "passed": 7, "partly_crystallised": 6, "polarised": 1}, "cells_of_the_glass": {"calculated": 6, "passed": 4, "partly_crystallised": 2}}, "estimate_for_four_sheets": {"how": "No such stack was calculated. Four free sheets' edges are placed by the potentials at their outermost sheet's atoms, in the monolayer's line-up. They are from a 6×6 k-mesh, which can widen the gap by about 0.1 eV.", "electron_barrier_ev": null, "hole_barrier_ev": null, "channel_gap_ev": 1.674}, "definitions": "The barrier for holes is the channel's valence edge less the insulator's, and that for electrons is the insulator's conduction edge less the channel's. By our own rule, the glass's valence edge passes over one filled level for every 20 anions, which in oxides usually puts it 0.2 to 0.7 eV under the highest, and with nitrogen can put it further. Its conduction edge passes over up to as many empty levels that are spread over fewer than ten atoms.", "notes_on_the_results": {"caveats": ["The barriers rest on the dipoles of the film's faces, which the potential and the assumed amount of hydrogen set, and the standard errors leave that out. The potential feels no long-range field, and nothing keeps a film unpolarised. So a stack's barriers are for the film's middle, between faces whose own can differ by up to 1 eV in the stacks that count. An insulator that is grown on a sheet may meet it quite differently, and its screening of the sheet's gap isn't included."], "why_null": "Most of this design's stacks have no gap, so charge can cross their interfaces and pin the line-up. The mean barriers are left null, as are those of each stack with no gap."}, "run_times": ["r²SCAN and HSE06 on the channel in our DFT code, 2 runs (3 to 12 atoms): 22 to 28 s each on 16 vCPUs (AMD EPYC, Intel Xeon).", "melt and quench of the film with PET-MAD, 16 runs (110 atoms): 584 to 1,701 s each on 4 vCPUs (AMD EPYC, Intel Xeon).", "relaxation of the sheet on the film with PET-MAD and D3, 16 runs (146 atoms): 166 to 616 s each on 4 vCPUs (AMD EPYC).", "r²SCAN+rVV10 relaxation of the stack in our DFT code, 14 runs (146 atoms): 94 to 377 s each on 16 vCPUs (AMD EPYC, Intel Xeon).", "melt, quench and vibrations of the glass with PET-MAD, on its energy's gradient, 6 runs (88 atoms): 2,094 to 2,319 s each on 4 vCPUs (AMD EPYC).", "r²SCAN relaxation of the glass in our DFT code, 6 runs (88 atoms): 248 to 737 s each on 16 vCPUs (AMD EPYC).", "levels of the glass in our DFT code, once with HSE06 and twice with dielectric-dependent PBE0, 6 runs (88 atoms): 301 to 802 s each on 16 vCPUs (AMD EPYC, Intel Xeon).", "r²SCAN+rVV10 relaxation of the stack in our DFT code, with no result as it stopped with an error, 4 runs: 171 to 316 s each on 16 vCPUs (Intel Xeon)."]}